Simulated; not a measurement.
{"material": "Ta(110) on LaScO₃(010) (orthorhombic perovskite structure)", "family": "metal films on oxides and halides", "design": {"metal": "Ta(110)", "substrate": "LaScO3(010)"}, "interface": "Ta(110) on LaScO₃(010) (orthorhombic perovskite structure)", "metal_structure": "bcc", "model": "A clean film on a clean face, at 0 K. It is strained to a common cell with at least six of its atoms to a layer, and never to a smaller one or a multiple of that, even where the two lattices match, so it usually meets the face at many different sites. The work of adhesion is the work to part them, or twice the metal's surface energy if that is less. The contact angle follows from it by the Young–Dupré equation.", "method": "r²SCAN+rVV10 with PAW, in the DFT code. The learned potential PET-MAD searched for the face's reconstruction and the film's placing, and DFT relaxed the lowest that it found, with the ceramic's lower half held and the film's outer layers rigid. There is no dipole correction. The film was laid on two reconstructions. The first is from a search of the face's smallest cell, and the second is the lowest that fits this cell from further searches, of larger cells too. The work is counted from the more stable interface, which is the second, to the lower of the two bare slabs and of the two free films. The structures, the distances and the work before the sides relax are that interface's. The ceramic's surface energy is that of the lowest reconstruction that PET-MAD found in short searches of the face's smallest cell and of larger ones, by r²SCAN+rVV10, with its own PAW datasets and a smooth cutoff centred on 540 eV. It was relaxed on the slab's top, and the underside's share was taken off, so that the value is for a slab with it on both faces. A longer search might lower it. The metal's surface energy is for the film's own strain, by r²SCAN+rVV10, with its own PAW datasets and a smooth cutoff centred on 330 eV. The crystal was strained in the plane as the film is, and its planes' spacing was relaxed. A slab of eight such planes, with one cell in the plane and so no room to reconstruct, was relaxed, and counted from that crystal. With no strain that method gives 2.85 J/m², against 2.86 at 450 eV in the DFT code. Each material's crystal and the ceramic's surface energy were calculated once beforehand, and aren't among this design's timed runs. The crystals are from the DFT code.", "check_against_measurements": {"summary": "The work of adhesion was compared with published wetting, mostly read at second hand (Harding 1970, Ogino 1973, Li 1992, Gladkikh 2015, and others). Nearly all is of liquid drops, whose works were divided by 0.78, the median ratio of the liquids' measured tensions to the calculated surface energies. On 46 pairs, changes were 0.73 J/m² off, against 0.84 for predicting none, but changes of substrate alone were no better than predicting none, and Fe, Co and Ni on silica came out about 1 J/m² too low. So the least change is supported only for a change of metal. A single contact angle, fitted to all pairs, does better, at 0.60. Pairs that reacted in the laboratory were left out, though some are allowed here, such as Ti on MgO. The angle was not scored, and the height and the barrier are unchecked. Three pairs that were found later, on Y₂O₃ and BaTiO₃, were missed by 0.4 to 0.6 J/m², and leave those figures nearly as they are. Only 16 of the listed crystals were compared, so the rest are unchecked, as are films of Sb, Bi and compounds.", "properties": {"work of adhesion": {"bar": "missed, with an error in a change of 0.73 J/m² where at most 0.45 was allowed, and 73% of signs right where 80% were needed", "least_change_taken_as_resolved": "0.8 J/m²"}}, "failed": {"a work of adhesion's change between two substrates": "an error in a change of 0.68 J/m², against a bar of 0.45 and 0.60 for predicting no change"}}, "warnings": ["This face is polar, so half of its outermost plane was moved to the slab's other side. A real one may be compensated otherwise."], "caution": "Some of these results are doubtful; see the notes after them.", "work_of_adhesion_J_per_m2": 1.63, "work_to_part_J_per_m2": 1.63, "work_to_part_before_sides_relax_J_per_m2": 3.11, "work_to_part_by_PET_MAD_J_per_m2": 1.23, "given_back_as_sides_relax_J_per_m2": {"film": 0.47, "ceramic": 1.02}, "contact_angle_degrees": 115, "metal_surface_energy_J_per_m2": 2.81, "ceramic_surface_energy_mean_of_both_faces_J_per_m2": 1.75, "first_layer_above_highest_ceramic_atom_angstrom": 1.39, "first_layer_to_nearest_ceramic_atom": {"Ta–Sc": {"least_angstrom": 2.64, "mean_angstrom": 3.35, "film_atoms": 9, "film_atoms_near_the_least": 2, "near_means_within_angstrom": 0.35}, "Ta–O": {"least_angstrom": 2.07, "mean_angstrom": 2.75, "film_atoms": 9, "film_atoms_near_the_least": 5, "near_means_within_angstrom": 0.35}, "Ta–La": {"least_angstrom": 3.82, "mean_angstrom": 4.25, "film_atoms": 9, "film_atoms_near_the_least": 4, "near_means_within_angstrom": 0.35}}, "in_the_top_angstrom_of_a_cell_of_the_bare_face": "4 O and 2 Sc, over the 2 cells that the film spans, for the reconstruction under the film", "area_angstrom2": 65.4, "film_principal_strains": [0.0037, -0.0567], "angle_as_laid_between_film_shortest_in_plane_bond_and_face_shortest_repeat_degrees": 45.6, "k_mesh": [3, 3, 1], "electron_barrier_with_HSE06_edges_eV": 2.04, "ceramic_HSE06_gap_on_its_mesh_eV": 5.86, "barrier_range_over_the_middle_atoms_eV": 0.42, "barrier_definition": "The bulk's HSE06 conduction edge, lined up on the electrostatic potential at the slab's middle atoms, less the slab's r²SCAN+rVV10 Fermi level. The range is the span of those atoms' line-ups. That span is between single sites of a thin, relaxed slab, and isn't the mean's error. In 173 test designs the innermost atoms alone moved the mean by at most about 0.25 eV.", "crystals": ["LaScO₃ is indexed in Pnma, with a = 5.776 Å, b = 8.071 Å, c = 5.665 Å, as DFT relaxed it. It started from the Crystallography Open Database's entry 1532823, which PET-MAD relaxed first."], "structure_relaxed_by_PET_MAD": {"cell_angstrom": [[5.665, 5.776, 0.0], [-5.665, 5.776, 0.0], [0.0, 0.0, 36.239]], "elements": ["Sc", "Sc", "O", "O", "O", "O", "La", "La", "La", "La", "O", "O", "O", "O", "O", "O", "O", "O", "Sc", "Sc", "Sc", "Sc", "O", "O", "O", "O", "La", "La", "La", "La", "O", "O", "O", "O", "O", "O", "O", "O", "Sc", "Sc", "Sc", "Sc", "O", "O", "O", "O", "La", "La", "La", "La", "O", "O", "O", "O", "O", "O", "O", "O", "Sc", "Sc", "Sc", "Sc", "O", "O", "O", "O", "La", "La", "La", "La", "O", "O", "O", "O", "O", "O", "O", "O", "Sc", "Sc", "Ta", "Ta", "Ta", "Ta", "Ta", "Ta", "Ta", "Ta", "Ta", "Ta", "Ta", "Ta", "Ta", "Ta", "Ta", "Ta", "Ta", "Ta", "Ta", "Ta", "Ta", "Ta", "Ta", "Ta", "Ta", "Ta", "Ta", "Ta", "Ta", "Ta", "Ta", "Ta", "Ta", "Ta", "Ta", "Ta"], "positions_angstrom": [[2.74, 2.979, 5.5], [2.74, 8.755, 5.5], [1.393, 1.767, 5.837], [1.393, 7.543, 5.837], [1.782, 4.508, 5.894], [-3.883, 4.508, 5.894], [-2.969, 6.034, 7.429], [2.696, 6.034, 7.429], [0.179, 3.242, 7.424], [0.179, 9.017, 7.424], [-2.118, 8.45, 7.278], [-2.118, 2.675, 7.278], [4.959, 5.476, 7.501], [-0.705, 5.476, 7.501], [1.659, 4.567, 9.017], [-4.006, 4.567, 9.017], [1.191, 1.709, 8.992], [1.191, 7.485, 8.992], [-2.798, 8.665, 9.463], [-2.798, 2.889, 9.463], [5.61, 5.791, 9.402], [-0.055, 5.791, 9.402], [-1.674, 6.984, 9.883], [3.99, 6.984, 9.883], [-1.174, 9.847, 9.923], [-1.174, 4.072, 9.923], [2.88, 5.53, 11.47], [-2.785, 5.53, 11.47], [-0.055, 8.411, 11.471], [-0.055, 2.636, 11.471], [2.289, 3.058, 11.447], [2.289, 8.834, 11.447], [-5.114, 5.961, 11.461], [0.55, 5.961, 11.461], [-1.158, 9.844, 13.063], [-1.158, 4.068, 13.063], [-1.675, 6.956, 13.063], [3.99, 6.956, 13.063], [0.0, 0.0, 13.481], [0.0, 5.776, 13.481], [2.832, 2.888, 13.481], [-2.832, 2.888, 13.481], [1.176, 1.68, 13.932], [1.187, 7.447, 13.962], [1.654, 4.564, 13.944], [-4.007, 4.565, 13.916], [-2.886, 6.005, 15.453], [2.747, 6.047, 15.504], [0.069, 3.129, 15.469], [0.076, 8.903, 15.503], [-2.256, 8.428, 15.516], [-2.274, 2.721, 15.557], [5.068, 5.575, 15.508], [-0.533, 5.569, 15.569], [1.706, 4.603, 17.114], [-3.993, 4.618, 17.05], [1.16, 1.681, 17.06], [1.12, 7.542, 17.21], [2.793, 2.862, 17.498], [-2.814, 2.963, 17.575], [-5.66, 5.786, 17.477], [0.022, 5.737, 17.57], [-1.626, 6.973, 18.076], [3.978, 6.987, 18.067], [-1.18, 9.853, 17.99], [-1.105, 4.074, 18.162], [3.046, 5.338, 19.548], [-2.912, 5.818, 19.66], [-0.11, 8.409, 19.509], [-0.038, 2.446, 19.656], [2.223, 2.948, 19.487], [2.147, 9.131, 19.536], [-5.142, 5.986, 19.481], [0.814, 6.028, 19.602], [0.655, 8.808, 22.123], [-1.331, 4.033, 21.529], [-1.23, 7.031, 21.182], [3.731, 6.927, 21.189], [2.68, 8.625, 21.369], [0.05, 5.491, 21.372], [3.25, 10.85, 23.642], [1.845, 8.285, 23.877], [6.44, 11.484, 23.963], [1.348, 12.776, 23.623], [0.029, 10.275, 23.478], [4.469, 13.387, 23.16], [5.151, 8.994, 23.518], [-1.884, 12.216, 23.166], [2.59, 15.353, 23.55], [4.743, 11.175, 26.015], [3.566, 8.659, 26.018], [2.34, 6.093, 26.066], [2.901, 13.127, 25.917], [1.62, 10.569, 25.964], [0.327, 7.973, 26.029], [1.028, 15.032, 25.973], [-0.257, 12.477, 25.904], [-1.511, 9.917, 25.898], [3.211, 10.886, 28.409], [1.952, 8.319, 28.409], [6.358, 11.528, 28.409], [1.323, 12.812, 28.409], [0.064, 10.244, 28.409], [4.47, 13.453, 28.409], [5.099, 8.961, 28.409], [-1.824, 12.17, 28.409], [2.582, 15.378, 28.409], [4.784, 11.207, 30.739], [3.526, 8.64, 30.739], [2.267, 6.073, 30.739], [2.896, 13.132, 30.739], [1.637, 10.565, 30.739], [0.379, 7.998, 30.739], [1.008, 15.058, 30.739], [-0.251, 12.491, 30.739], [-1.51, 9.924, 30.739]]}, "structure_relaxed_by_DFT": {"cell_angstrom": [[5.665, 5.776, 0.0], [-5.665, 5.776, 0.0], [0.0, 0.0, 36.239]], "elements": ["Sc", "Sc", "O", "O", "O", "O", "La", "La", "La", "La", "O", "O", "O", "O", "O", "O", "O", "O", "Sc", "Sc", "Sc", "Sc", "O", "O", "O", "O", "La", "La", "La", "La", "O", "O", "O", "O", "O", "O", "O", "O", "Sc", "Sc", "Sc", "Sc", "O", "O", "O", "O", "La", "La", "La", "La", "O", "O", "O", "O", "O", "O", "O", "O", "Sc", "Sc", "Sc", "Sc", "O", "O", "O", "O", "La", "La", "La", "La", "O", "O", "O", "O", "O", "O", "O", "O", "Sc", "Sc", "Ta", "Ta", "Ta", "Ta", "Ta", "Ta", "Ta", "Ta", "Ta", "Ta", "Ta", "Ta", "Ta", "Ta", "Ta", "Ta", "Ta", "Ta", "Ta", "Ta", "Ta", "Ta", "Ta", "Ta", "Ta", "Ta", "Ta", "Ta", "Ta", "Ta", "Ta", "Ta", "Ta", "Ta", "Ta", "Ta"], "positions_angstrom": [[2.74, 2.979, 5.5], [2.74, 8.755, 5.5], [1.393, 1.767, 5.837], [1.393, 7.543, 5.837], [1.782, 4.508, 5.894], [-3.883, 4.508, 5.894], [-2.969, 6.034, 7.429], [2.696, 6.034, 7.429], [0.179, 3.242, 7.424], [0.179, 9.017, 7.424], [-2.118, 8.45, 7.278], [-2.118, 2.675, 7.278], [4.959, 5.476, 7.501], [-0.705, 5.476, 7.501], [1.659, 4.567, 9.017], [-4.006, 4.567, 9.017], [1.191, 1.709, 8.992], [1.191, 7.485, 8.992], [-2.798, 8.665, 9.463], [-2.798, 2.889, 9.463], [5.61, 5.791, 9.402], [-0.055, 5.791, 9.402], [-1.674, 6.984, 9.883], [3.99, 6.984, 9.883], [-1.174, 9.847, 9.923], [-1.174, 4.072, 9.923], [2.88, 5.53, 11.47], [-2.785, 5.53, 11.47], [-0.055, 8.411, 11.471], [-0.055, 2.636, 11.471], [2.289, 3.058, 11.447], [2.289, 8.834, 11.447], [-5.114, 5.961, 11.461], [0.55, 5.961, 11.461], [-1.158, 9.844, 13.063], [-1.158, 4.068, 13.063], [-1.675, 6.956, 13.063], [3.99, 6.956, 13.063], [0.0, 0.0, 13.481], [0.0, 5.776, 13.481], [2.832, 2.888, 13.481], [-2.832, 2.888, 13.481], [1.164, 1.702, 13.911], [1.171, 7.472, 13.93], [1.665, 4.587, 13.917], [-3.998, 4.586, 13.896], [-2.877, 6.01, 15.47], [2.744, 6.06, 15.515], [0.057, 3.139, 15.483], [0.06, 8.909, 15.501], [-2.268, 8.446, 15.504], [-2.293, 2.754, 15.536], [5.062, 5.598, 15.493], [-0.527, 5.597, 15.551], [1.692, 4.595, 17.091], [-3.999, 4.632, 17.056], [1.147, 1.685, 17.066], [1.11, 7.543, 17.187], [2.781, 2.868, 17.502], [-2.825, 2.959, 17.568], [-5.678, 5.791, 17.472], [0.02, 5.73, 17.573], [-1.654, 6.94, 18.027], [3.928, 6.952, 17.988], [-1.181, 9.834, 17.95], [-1.086, 4.03, 18.084], [3.057, 5.355, 19.573], [-2.966, 5.842, 19.661], [-0.126, 8.405, 19.486], [-0.051, 2.464, 19.666], [2.225, 2.932, 19.486], [2.129, 9.126, 19.511], [-5.215, 5.986, 19.485], [0.814, 6.013, 19.574], [0.604, 8.734, 22.112], [-1.396, 4.097, 21.479], [-1.261, 7.043, 21.134], [3.74, 6.981, 21.165], [2.641, 8.659, 21.355], [0.019, 5.518, 21.355], [3.235, 10.88, 23.56], [1.876, 8.278, 23.85], [6.394, 11.466, 23.937], [1.368, 12.828, 23.564], [0.105, 10.358, 23.395], [4.543, 13.479, 23.124], [5.124, 8.967, 23.503], [-1.889, 12.215, 23.16], [2.597, 15.356, 23.459], [4.754, 11.164, 26.015], [3.568, 8.625, 26.001], [2.332, 6.048, 26.002], [2.936, 13.133, 25.852], [1.634, 10.574, 25.93], [0.351, 7.998, 25.983], [1.054, 15.011, 25.939], [-0.233, 12.474, 25.851], [-1.479, 9.924, 25.844], [3.227, 10.87, 28.316], [1.968, 8.303, 28.316], [6.374, 11.512, 28.316], [1.338, 12.795, 28.316], [0.08, 10.228, 28.316], [4.485, 13.437, 28.316], [5.115, 8.945, 28.316], [-1.809, 12.154, 28.316], [2.597, 15.362, 28.316], [4.8, 11.191, 30.646], [3.541, 8.624, 30.646], [2.282, 6.057, 30.646], [2.912, 13.116, 30.646], [1.653, 10.549, 30.646], [0.394, 7.982, 30.646], [1.024, 15.041, 30.646], [-0.235, 12.474, 30.646], [-1.494, 9.907, 30.646]]}, "notes_on_the_results": {"warnings": ["The ceramic's top, from which the height is taken, is at its highest O, and 0.26 Å above the bare face's. Of the atoms in its outer 1 Å, 4 of 4 O have risen by 0.15 to 0.29 Å and 1 of 2 Sc has sunk by 0.12 Å. The rest have kept their heights within 0.1 Å.", "The lowest reconstruction that was found lies 0.07 J/m² below the bare slab to which the work to part is counted, but doesn't fit this cell. So the work may be up to that much too high. The searches were short, so there may be lower ones.", "To fit the cell, the film's area is reduced by over 5%. The metal's surface energy is that strained film's. The comparison with measurements used unstrained ones, so it doesn't test this one.", "The work to part, the contact angle and any cap on the work of adhesion are the strained film's too. A thick film or a drop would shed the strain, and its values would need a less strained cell."]}, "run_times": ["search of a film's placings with PET-MAD (116 atoms): 120 s on 16 vCPUs (AMD EPYC).", "r²SCAN+rVV10 relaxation of a slab, 5 runs (36 to 116 atoms): 34 to 1,028 s each on 16 vCPUs (AMD EPYC, Intel Xeon).", "r²SCAN+rVV10 single point of a bare slab, 2 runs (80 atoms): 71 to 112 s each on 16 vCPUs (Intel Xeon).", "r²SCAN+rVV10 single point of a bare film in the DFT code, 2 runs (36 atoms): 41 to 118 s each on 16 vCPUs (AMD EPYC, Intel Xeon).", "r²SCAN+rVV10 single point of a joined cell, 2 runs (116 atoms): 104 to 210 s each on 16 vCPUs (AMD EPYC, Intel Xeon).", "r²SCAN+rVV10 single point of a crystal (20 atoms): 7 s on 16 vCPUs (AMD EPYC).", "HSE06 single point of a crystal (20 atoms): 34 s on 16 vCPUs (Intel Xeon).", "search of a film's placings with PET-MAD (116 atoms): 107 s on 16 vCPUs (AMD EPYC).", "r²SCAN+rVV10 relaxation of a joined cell (116 atoms): 531 s on 16 vCPUs (Intel Xeon).", "r²SCAN+rVV10 relaxation of a bare slab, 2 runs (80 atoms): 178 to 1,800 s each on 16 vCPUs (Intel Xeon).", "r²SCAN+rVV10 relaxation of a bare film in the DFT code, 2 runs (36 atoms): 166 to 661 s each on 16 vCPUs (AMD EPYC, Intel Xeon).", "r²SCAN+rVV10 relaxation of a metal's crystal and slab, 2 runs (8 atoms): 22 to 58 s each on 16 vCPUs (AMD EPYC, Intel Xeon)."]}